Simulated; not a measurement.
{"material": "amorphous Si₀.₆Ca₀.₄O₁.₆ on Si₃Ge", "family": "amorphous insulators on silicon, germanium and other cubic channels", "design": {"channel": "Si3Ge", "host": "Si", "guest": "Ca", "share": 0.4, "nitrogen": 0}, "what": "one periodic stack of amorphous Si₀.₆Ca₀.₄O₁.₆ and Si₃Ge(001), with two interfaces", "formula": "Ca20Ge24O96Si94", "method": "A stack is periodic, with two abrupt interfaces on Si₃Ge(001), and has no native oxide, interlayer, hydrogen or fixed charge. The insulator has just enough extra anions to take the electrons of the faces' cut bonds. The channel is an unstrained, ordered cell of eight atoms, and not a random alloy. The insulator was melted and quenched between the faces by the learned potential PET-MAD, with every mass set to 25 u, under restraints that keep the channel whole, its back bonds free of anions, the anions apart and the film unpolarised. Then r²SCAN relaxed it for up to about eight steps at one k-point, with the channel's inner planes held, and lined up the two sides by the potentials at their atoms. The insulator's edges are medians over 6 cells of the glass alone, which PET-MAD quenched and r²SCAN relaxed. They are from PBE0 with 1/ε∞ of exact exchange, in one snapshot of PET-MAD's zero-point and 300 K vibrations. The channel's edges are HSE06's at r²SCAN's lattice, with the valence edge raised as spin–orbit coupling raises r²SCAN's. The code is our DFT code, but for the channel's lattice and spin–orbit shift and the glass's ε∞, which are VASP's.", "check_against_measurements": {"summary": "This method failed its check, against internal photoemission from one group on 12 channels and photoemission from seven groups on silicon. Between channels, a change in the insulator's conduction edge over the channel's valence edge was 0.68 eV off (root mean square), where 0.5 was allowed and predicting no change gives 0.70. A change of insulator was 0.69 eV off for electrons, against 0.64, and 0.87 for holes, against 0.92. Without silica, both were about twice as far off as predicting no change. Against internal photoemission, the conduction edges of insulators other than silica lay 0.5 eV too low on silicon, on average, and 0.5 eV too high on germanium. Barriers for holes were 0.7 eV too high on average, and Al₂O₃'s and HfO₂'s on silicon 0.9 to 2.3 eV too high. Nine of the alloy channels weren't compared, SiGe among them. The channel's gap, which the barrier for electrons subtracts, is unchecked, as are the density, the permittivity and the bonds.", "properties": {}}, "caveats": ["The potential feels no long-range field, and it sets where the ions near the interface end up, and so the interface's dipole. Melting eight pairs again in r²SCAN moved their mean barriers by up to 0.7 eV, and the standard errors leave that out.", "A stack has a gap if r²SCAN gives it over 0.3 eV at its one k-point. The others are averaged in, and the mean is unsound if they are the majority.", "By our own rule, a cell is partly crystallised if its cations' strongest Bragg peak is over half a perfect crystal's. Glassy ones have 0.15 to 0.4 of it, and some lie between.", "The hybrid's gaps of these glasses can miss those of real films by about 2 eV either way. Silica's is 9.9 eV against a measured 8.9 (Afanas'ev and Stesmans, 2000)."], "against_photoemission": "This very pair wasn't compared. In the check's Si₀.₆Hf₀.₄O₂ on Si, the insulator's conduction edge over the channel's valence edge is 0.28 eV above one group's measured value, and the barrier for holes is 1.22 eV above one group's measured value. In the check's SiO₂ on Si, the insulator's conduction edge over the channel's valence edge is 0.11 eV below the median of 3 series of measurements (whose values span 0.2 eV), and the barrier for holes is 1.13 eV above the median of 5 series of measurements (whose values span 0.5 eV). This design may miss by another amount.", "this_stack": {"electron_barrier_ev": 3.087, "hole_barrier_ev": 3.883, "r2scan_gap_at_one_k_point_ev": 0.918}, "mean_of_all_stacks": {"electron_barrier_ev": 2.541, "hole_barrier_ev": 4.429, "percent_with_a_gap": 90.0}, "partly_crystallised": false, "strongest_bragg_peak_of_the_cations": 0.144, "mean_atom_of_the_channel_faces": {"bonds_to_insulator_anions": 2.0, "bonds_to_insulator_cations": 0.0, "bonds_along_the_face": 0.0, "share_with_under_four_bonds": 0.0}, "largest_force_left_ev_angstrom": 0.085, "quench_ps": 14.1, "structure_from_learned_potential": {"lattice_angstrom": [[10.99, 0.0, 0.0], [0.0, 10.99, 0.0], [0.0, 0.0, 32.668]], "sites_fractional": [["Si", 0.9833, 0.9691, 0.4296], ["Si", 0.2804, 0.2766, 0.4269], ["Si", 0.0005, 0.4876, 0.4143], ["Si", 0.2863, 0.7711, 0.4226], ["Si", 0.4881, 0.978, 0.4293], ["Si", 0.8018, 0.2819, 0.4262], ["Si", 0.4858, 0.4895, 0.4259], ["Si", 0.7721, 0.7697, 0.4201], ["Ge", 0.1394, 0.3667, 0.3782], ["Si", 0.3868, 0.1296, 0.3859], ["Ge", 0.1285, 0.8731, 0.3841], ["Si", 0.3864, 0.6276, 0.3802], ["Ge", 0.6349, 0.3736, 0.386], ["Si", 0.8909, 0.1266, 0.3841], ["Ge", 0.6249, 0.8781, 0.3816], ["Si", 0.8825, 0.6307, 0.3781], ["Si", 0.0042, 0.2469, 0.3372], ["Ge", 0.2546, 0.0066, 0.3403], ["Si", 0.0061, 0.7538, 0.3369], ["Ge", 0.2556, 0.5058, 0.3367], ["Si", 0.5056, 0.2507, 0.34], ["Ge", 0.7544, 0.0077, 0.3392], ["Si", 0.5046, 0.7526, 0.337], ["Ge", 0.7502, 0.5026, 0.338], ["Si", 0.1236, 0.1264, 0.2944], ["Si", 0.3764, 0.3736, 0.2944], ["Si", 0.1236, 0.6264, 0.2944], ["Si", 0.3764, 0.8736, 0.2944], ["Si", 0.6236, 0.1264, 0.2944], ["Si", 0.8764, 0.3736, 0.2944], ["Si", 0.6236, 0.6264, 0.2944], ["Si", 0.8764, 0.8736, 0.2944], ["Si", 0.9986, 0.0014, 0.2532], ["Si", 0.2514, 0.2486, 0.2532], ["Si", 0.9986, 0.5014, 0.2532], ["Si", 0.2514, 0.7486, 0.2532], ["Si", 0.4986, 0.0014, 0.2532], ["Si", 0.7514, 0.2486, 0.2532], ["Si", 0.4986, 0.5014, 0.2532], ["Si", 0.7514, 0.7486, 0.2532], ["Ge", 0.1236, 0.3736, 0.2112], ["Si", 0.3764, 0.1264, 0.2112], ["Ge", 0.1236, 0.8736, 0.2112], ["Si", 0.3764, 0.6264, 0.2112], ["Ge", 0.6236, 0.3736, 0.2112], ["Si", 0.8764, 0.1264, 0.2112], ["Ge", 0.6236, 0.8736, 0.2112], ["Si", 0.8764, 0.6264, 0.2112], ["Si", 0.9986, 0.2486, 0.1682], ["Ge", 0.2514, 0.0014, 0.1682], ["Si", 0.9986, 0.7486, 0.1682], ["Ge", 0.2514, 0.5014, 0.1682], ["Si", 0.4986, 0.2486, 0.1682], ["Ge", 0.7514, 0.0014, 0.1682], ["Si", 0.4986, 0.7486, 0.1682], ["Ge", 0.7514, 0.5014, 0.1682], ["Si", 0.1236, 0.1264, 0.1262], ["Si", 0.3764, 0.3736, 0.1262], ["Si", 0.1236, 0.6264, 0.1262], ["Si", 0.3764, 0.8736, 0.1262], ["Si", 0.6236, 0.1264, 0.1262], ["Si", 0.8764, 0.3736, 0.1262], ["Si", 0.6236, 0.6264, 0.1262], ["Si", 0.8764, 0.8736, 0.1262], ["Si", 0.0027, 0.9978, 0.0873], ["Si", 0.2524, 0.2488, 0.0838], ["Si", 0.9953, 0.502, 0.0863], ["Si", 0.2529, 0.75, 0.0829], ["Si", 0.4948, 0.9983, 0.0846], ["Si", 0.7437, 0.2617, 0.0877], ["Si", 0.4952, 0.5021, 0.0839], ["Si", 0.7503, 0.7497, 0.0862], ["Ge", 0.1139, 0.3721, 0.0451], ["Si", 0.3762, 0.123, 0.0405], ["Ge", 0.1184, 0.8721, 0.0414], ["Si", 0.3801, 0.6281, 0.0396], ["Ge", 0.6168, 0.3739, 0.041], ["Si", 0.8815, 0.1402, 0.0548], ["Ge", 0.6136, 0.8602, 0.0443], ["Si", 0.8748, 0.6286, 0.0446], ["Si", 0.0008, 0.2323, 0.0048], ["Ge", 0.217, 0.0253, 0.9983], ["Si", 0.0156, 0.7228, 0.0013], ["Ge", 0.224, 0.5127, 0.0031], ["Si", 0.534, 0.2108, 0.0016], ["Ge", 0.7477, 0.0154, 0.0204], ["Si", 0.5163, 0.7307, 0.9941], ["Ge", 0.7305, 0.526, 0.0013], ["Si", 0.8671, 0.6659, 0.819], ["O", 0.8376, 0.6553, 0.8671], ["O", 0.1174, 0.6266, 0.9854], ["O", 0.4237, 0.467, 0.5693], ["Si", 0.2177, 0.2554, 0.6752], ["Si", 0.149, 0.617, 0.4895], ["O", 0.6112, 0.8537, 0.871], ["O", 0.0691, 0.0078, 0.7422], ["Ca", 0.9133, 0.597, 0.7241], ["O", 0.921, 0.2849, 0.9666], ["Ca", 0.9102, 0.1261, 0.5135], ["O", 0.5738, 0.7051, 0.8134], ["Si", 0.3169, 0.571, 0.853], ["O", 0.9686, 0.6837, 0.6622], ["O", 0.5373, 0.2694, 0.5934], ["O", 0.0172, 0.4523, 0.9205], ["O", 0.8047, 0.5871, 0.784], ["O", 0.9531, 0.7662, 0.9573], ["O", 0.7172, 0.088, 0.5308], ["O", 0.899, 0.3965, 0.4355], ["Ca", 0.6987, 0.323, 0.5299], ["Si", 0.2516, 0.1817, 0.8711], ["Ca", 0.8939, 0.1682, 0.8431], ["Si", 0.5101, 0.1727, 0.9121], ["O", 0.5106, 0.5587, 0.7142], ["O", 0.9066, 0.3116, 0.5443], ["O", 0.8761, 0.9673, 0.9903], ["O", 0.3815, 0.8754, 0.4392], ["O", 0.3385, 0.1963, 0.6939], ["O", 0.7104, 0.7155, 0.4612], ["O", 0.6408, 0.4709, 0.854], ["O", 0.6504, 0.123, 0.9954], ["O", 0.1116, 0.2469, 0.7101], ["O", 0.5682, 0.0376, 0.9178], ["O", 0.9439, 0.922, 0.6638], ["Si", 0.5801, 0.0906, 0.5147], ["O", 0.7724, 0.0465, 0.8727], ["O", 0.0187, 0.6414, 0.8191], ["Si", 0.599, 0.5654, 0.6733], ["O", 0.2279, 0.2328, 0.4694], ["Si", 0.1733, 0.1619, 0.5907], ["O", 0.1196, 0.3008, 0.5825], ["O", 0.6484, 0.9315, 0.7923], ["O", 0.1305, 0.607, 0.7454], ["O", 0.8045, 0.8872, 0.7295], ["O", 0.1726, 0.1516, 0.6409], ["Ca", 0.4379, 0.0612, 0.7728], ["O", 0.622, 0.6321, 0.98], ["O", 0.5199, 0.4591, 0.6457], ["O", 0.3801, 0.3901, 0.4409], ["O", 0.4322, 0.3114, 0.7701], ["Si", 0.6941, 0.3382, 0.8598], ["O", 0.5256, 0.0276, 0.7117], ["O", 0.6209, 0.6818, 0.6441], ["O", 0.1554, 0.07, 0.8746], ["O", 0.0701, 0.5411, 0.4553], ["O", 0.1663, 0.8279, 0.8908], ["Si", 0.07, 0.3253, 0.7496], ["O", 0.5904, 0.259, 0.8846], ["O", 0.546, 0.009, 0.474], ["O", 0.4137, 0.6422, 0.8796], ["O", 0.9973, 0.5039, 0.5794], ["Ca", 0.3415, 0.9966, 0.6766], ["O", 0.434, 0.9182, 0.8258], ["O", 0.0495, 0.694, 0.5138], ["O", 0.2253, 0.5204, 0.5168], ["Si", 0.6811, 0.9636, 0.8956], ["O", 0.1016, 0.0657, 0.5641], ["Si", 0.6456, 0.6266, 0.4945], ["Ca", 0.0315, 0.6703, 0.8919], ["Ca", 0.6311, 0.6427, 0.8855], ["O", 0.8689, 0.035, 0.7875], ["O", 0.2417, 0.3954, 0.6623], ["Ca", 0.4761, 0.3372, 0.7023], ["O", 0.2612, 0.6465, 0.633], ["O", 0.798, 0.488, 0.9532], ["O", 0.0283, 0.9971, 0.4753], ["Ca", 0.2765, 0.5824, 0.6958], ["Si", 0.9759, 0.3578, 0.5851], ["O", 0.8205, 0.3307, 0.8926], ["Si", 0.8345, 0.976, 0.6901], ["Si", 0.133, 0.9588, 0.9077], ["O", 0.5035, 0.0751, 0.6343], ["O", 0.6739, 0.4591, 0.5851], ["O", 0.2296, 0.9799, 0.9461], ["O", 0.87, 0.8724, 0.4347], ["Si", 0.0415, 0.8092, 0.6595], ["O", 0.5237, 0.5607, 0.4696], ["O", 0.5227, 0.2254, 0.5098], ["O", 0.2858, 0.2099, 0.8239], ["Si", 0.4671, 0.1402, 0.5905], ["Si", 0.8899, 0.8996, 0.9472], ["Ca", 0.93, 0.5079, 0.5119], ["O", 0.7356, 0.5182, 0.5051], ["O", 0.299, 0.9462, 0.7418], ["Si", 0.8858, 0.3874, 0.9324], ["Ca", 0.2141, 0.4916, 0.5938], ["Si", 0.1647, 0.8966, 0.7416], ["O", 0.8536, 0.8096, 0.8058], ["O", 0.4544, 0.7995, 0.958], ["Ca", 0.6084, 0.527, 0.7855], ["O", 0.1883, 0.3731, 0.7757], ["O", 0.6391, 0.226, 0.684], ["Ca", 0.8255, 0.3124, 0.6872], ["Ca", 0.8261, 0.5609, 0.621], ["O", 0.7174, 0.0045, 0.6622], ["O", 0.2798, 0.7698, 0.5609], ["O", 0.7552, 0.8795, 0.9297], ["O", 0.9606, 0.4076, 0.735], ["Si", 0.2633, 0.7767, 0.6101], ["O", 0.1283, 0.8182, 0.7814], ["O", 0.7358, 0.5104, 0.6852], ["O", 0.7765, 0.2304, 0.4703], ["O", 0.3548, 0.4403, 0.8327], ["O", 0.1242, 0.8355, 0.6187], ["Si", 0.5388, 0.4218, 0.5972], ["O", 0.5869, 0.7029, 0.5319], ["O", 0.4866, 0.2414, 0.956], ["O", 0.2432, 0.4322, 0.9559], ["O", 0.8772, 0.1082, 0.7119], ["O", 0.181, 0.2956, 0.8923], ["O", 0.323, 0.1732, 0.5811], ["O", 0.9887, 0.9705, 0.9194], ["O", 0.1414, 0.8255, 0.6977], ["Si", 0.1353, 0.6724, 0.7887], ["Ca", 0.3819, 0.8451, 0.8947], ["O", 0.2493, 0.7085, 0.4676], ["Si", 0.5594, 0.8461, 0.822], ["O", 0.3739, 0.1472, 0.8951], ["Ca", 0.3463, 0.3268, 0.5148], ["Si", 0.7887, 0.9112, 0.7789], ["Ca", 0.5539, 0.8231, 0.5977], ["O", 0.0058, 0.2147, 0.7782], ["Si", 0.1644, 0.4252, 0.9143], ["Si", 0.9606, 0.0945, 0.7535], ["Si", 0.5976, 0.0893, 0.675], ["Ca", 0.3949, 0.6402, 0.5249], ["O", 0.1993, 0.5366, 0.8841], ["O", 0.3727, 0.8574, 0.6284], ["O", 0.106, 0.1416, 0.9889], ["O", 0.9101, 0.3407, 0.6282], ["O", 0.5048, 0.0359, 0.557], ["O", 0.7436, 0.276, 0.8198], ["Ca", 0.1234, 0.8841, 0.5304], ["O", 0.2554, 0.6486, 0.8164], ["Si", 0.3179, 0.3376, 0.7984]]}, "structure_after_r2scan": {"lattice_angstrom": [[10.99, 0.0, 0.0], [0.0, 10.99, 0.0], [0.0, 0.0, 32.668]], "sites_fractional": [["Si", 0.9773, 0.9708, 0.4256], ["Si", 0.2746, 0.277, 0.4225], ["Si", 0.9946, 0.4869, 0.4097], ["Si", 0.2813, 0.7706, 0.4188], ["Si", 0.4829, 0.9785, 0.4238], ["Si", 0.7963, 0.2811, 0.4218], ["Si", 0.4785, 0.4902, 0.4223], ["Si", 0.7667, 0.7696, 0.4169], ["Ge", 0.1346, 0.3671, 0.3752], ["Si", 0.3838, 0.1313, 0.3834], ["Ge", 0.124, 0.8731, 0.3821], ["Si", 0.3824, 0.6283, 0.3777], ["Ge", 0.6298, 0.3747, 0.3846], ["Si", 0.8882, 0.1275, 0.3818], ["Ge", 0.6218, 0.8777, 0.3786], ["Si", 0.8777, 0.6314, 0.376], ["Si", 0.0019, 0.2456, 0.3353], ["Ge", 0.2534, 0.0058, 0.339], ["Si", 0.0039, 0.7528, 0.3356], ["Ge", 0.2543, 0.5052, 0.335], ["Si", 0.5043, 0.251, 0.3384], ["Ge", 0.7545, 0.0076, 0.3375], ["Si", 0.5027, 0.7514, 0.3352], ["Ge", 0.7481, 0.5013, 0.3367], ["Si", 0.1236, 0.1264, 0.2944], ["Si", 0.3764, 0.3736, 0.2944], ["Si", 0.1236, 0.6264, 0.2944], ["Si", 0.3764, 0.8736, 0.2944], ["Si", 0.6236, 0.1264, 0.2944], ["Si", 0.8764, 0.3736, 0.2944], ["Si", 0.6236, 0.6264, 0.2944], ["Si", 0.8764, 0.8736, 0.2944], ["Si", 0.9986, 0.0014, 0.2532], ["Si", 0.2514, 0.2486, 0.2532], ["Si", 0.9986, 0.5014, 0.2532], ["Si", 0.2514, 0.7486, 0.2532], ["Si", 0.4986, 0.0014, 0.2532], ["Si", 0.7514, 0.2486, 0.2532], ["Si", 0.4986, 0.5014, 0.2532], ["Si", 0.7514, 0.7486, 0.2532], ["Ge", 0.1236, 0.3736, 0.2112], ["Si", 0.3764, 0.1264, 0.2112], ["Ge", 0.1236, 0.8736, 0.2112], ["Si", 0.3764, 0.6264, 0.2112], ["Ge", 0.6236, 0.3736, 0.2112], ["Si", 0.8764, 0.1264, 0.2112], ["Ge", 0.6236, 0.8736, 0.2112], ["Si", 0.8764, 0.6264, 0.2112], ["Si", 0.9986, 0.2486, 0.1682], ["Ge", 0.2514, 0.0014, 0.1682], ["Si", 0.9986, 0.7486, 0.1682], ["Ge", 0.2514, 0.5014, 0.1682], ["Si", 0.4986, 0.2486, 0.1682], ["Ge", 0.7514, 0.0014, 0.1682], ["Si", 0.4986, 0.7486, 0.1682], ["Ge", 0.7514, 0.5014, 0.1682], ["Si", 0.1236, 0.1264, 0.1262], ["Si", 0.3764, 0.3736, 0.1262], ["Si", 0.1236, 0.6264, 0.1262], ["Si", 0.3764, 0.8736, 0.1262], ["Si", 0.6236, 0.1264, 0.1262], ["Si", 0.8764, 0.3736, 0.1262], ["Si", 0.6236, 0.6264, 0.1262], ["Si", 0.8764, 0.8736, 0.1262], ["Si", 0.0008, 0.9982, 0.0869], ["Si", 0.2505, 0.2496, 0.0835], ["Si", 0.9968, 0.5003, 0.0859], ["Si", 0.2513, 0.7506, 0.0822], ["Si", 0.4958, 0.9957, 0.084], ["Si", 0.7429, 0.261, 0.0868], ["Si", 0.4949, 0.502, 0.0826], ["Si", 0.748, 0.7512, 0.0851], ["Ge", 0.1134, 0.3716, 0.0426], ["Si", 0.3717, 0.1189, 0.041], ["Ge", 0.1124, 0.8703, 0.0402], ["Si", 0.3782, 0.6295, 0.0376], ["Ge", 0.6129, 0.369, 0.0385], ["Si", 0.878, 0.1372, 0.0531], ["Ge", 0.6128, 0.8605, 0.0407], ["Si", 0.8733, 0.6256, 0.0447], ["Si", 0.0006, 0.2266, 0.0037], ["Ge", 0.2136, 0.0213, 0.9978], ["Si", 0.0076, 0.7211, 0.9998], ["Ge", 0.2207, 0.5178, 0.001], ["Si", 0.5234, 0.2042, 0.9997], ["Ge", 0.7426, 0.0189, 0.0165], ["Si", 0.5191, 0.7243, 0.9907], ["Ge", 0.7336, 0.5193, 0.0013], ["Si", 0.8607, 0.6737, 0.8164], ["O", 0.8313, 0.6675, 0.8645], ["O", 0.1111, 0.6292, 0.982], ["O", 0.4042, 0.4653, 0.5643], ["Si", 0.196, 0.2612, 0.6661], ["Si", 0.1403, 0.6188, 0.4848], ["O", 0.6001, 0.8457, 0.8643], ["O", 0.0295, 0.9884, 0.7417], ["Ca", 0.8978, 0.5887, 0.72], ["O", 0.9206, 0.2778, 0.9651], ["Ca", 0.8949, 0.122, 0.5104], ["O", 0.566, 0.6948, 0.8042], ["Si", 0.3105, 0.5573, 0.8457], ["O", 0.9496, 0.6793, 0.6575], ["O", 0.5128, 0.2648, 0.5852], ["O", 0.0196, 0.4486, 0.9196], ["O", 0.8056, 0.581, 0.7837], ["O", 0.9388, 0.7638, 0.9566], ["O", 0.6985, 0.0951, 0.5274], ["O", 0.8928, 0.3966, 0.4308], ["Ca", 0.6846, 0.3228, 0.5237], ["Si", 0.2439, 0.1768, 0.8699], ["Ca", 0.8636, 0.1753, 0.8353], ["Si", 0.504, 0.1645, 0.9107], ["O", 0.4807, 0.548, 0.707], ["O", 0.8931, 0.3135, 0.5366], ["O", 0.8616, 0.9805, 0.9814], ["O", 0.3757, 0.8772, 0.4335], ["O", 0.332, 0.2142, 0.6724], ["O", 0.7013, 0.7196, 0.4579], ["O", 0.6362, 0.4817, 0.8669], ["O", 0.643, 0.1224, 0.9902], ["O", 0.1166, 0.2311, 0.7075], ["O", 0.5584, 0.0269, 0.9129], ["O", 0.9223, 0.9165, 0.6563], ["Si", 0.564, 0.0941, 0.5087], ["O", 0.7562, 0.0405, 0.8645], ["O", 0.0127, 0.6567, 0.817], ["Si", 0.5744, 0.5564, 0.6682], ["O", 0.2179, 0.2337, 0.4644], ["Si", 0.149, 0.1616, 0.5847], ["O", 0.1044, 0.3024, 0.574], ["O", 0.6243, 0.9241, 0.7855], ["O", 0.1038, 0.6063, 0.7412], ["O", 0.7825, 0.8858, 0.723], ["O", 0.1378, 0.1555, 0.6345], ["Ca", 0.4237, 0.0455, 0.7683], ["O", 0.6282, 0.6262, 0.9785], ["O", 0.5006, 0.4472, 0.6402], ["O", 0.3712, 0.3923, 0.4359], ["O", 0.3983, 0.2709, 0.764], ["Si", 0.6885, 0.3481, 0.8669], ["O", 0.5013, 0.0297, 0.704], ["O", 0.5971, 0.6731, 0.6389], ["O", 0.1593, 0.0577, 0.8744], ["O", 0.0663, 0.5425, 0.4495], ["O", 0.1634, 0.8168, 0.8898], ["Si", 0.0576, 0.317, 0.7424], ["O", 0.6004, 0.2568, 0.8923], ["O", 0.543, 0.0087, 0.4679], ["O", 0.4067, 0.6313, 0.8714], ["O", 0.9798, 0.5056, 0.5728], ["Ca", 0.3174, 0.0085, 0.6687], ["O", 0.4154, 0.8981, 0.8199], ["O", 0.0372, 0.6958, 0.5071], ["O", 0.2127, 0.5206, 0.5122], ["Si", 0.6702, 0.9556, 0.8893], ["O", 0.0755, 0.0661, 0.5582], ["Si", 0.6359, 0.6284, 0.4906], ["Ca", 0.0258, 0.6638, 0.8901], ["Ca", 0.6334, 0.6555, 0.8973], ["O", 0.8294, 0.0443, 0.7796], ["O", 0.1922, 0.4033, 0.655], ["Ca", 0.4692, 0.3283, 0.7006], ["O", 0.2479, 0.6468, 0.6299], ["O", 0.802, 0.4852, 0.9522], ["O", 0.0189, 0.9972, 0.4717], ["Ca", 0.2565, 0.5738, 0.6922], ["Si", 0.9606, 0.3592, 0.5777], ["O", 0.8261, 0.3299, 0.8912], ["Si", 0.8151, 0.9713, 0.6834], ["Si", 0.131, 0.9483, 0.907], ["O", 0.4917, 0.0645, 0.6255], ["O", 0.653, 0.4537, 0.5789], ["O", 0.2264, 0.9703, 0.9455], ["O", 0.8638, 0.8741, 0.4298], ["Si", 0.0221, 0.805, 0.6547], ["O", 0.5144, 0.5632, 0.4655], ["O", 0.5079, 0.2282, 0.5008], ["O", 0.2435, 0.2119, 0.8221], ["Si", 0.4452, 0.135, 0.584], ["Si", 0.8803, 0.8961, 0.9426], ["Ca", 0.9204, 0.5069, 0.5049], ["O", 0.7262, 0.5188, 0.4995], ["O", 0.2674, 0.9741, 0.7331], ["Si", 0.8897, 0.3836, 0.9323], ["Ca", 0.1931, 0.4973, 0.589], ["Si", 0.1453, 0.9, 0.7362], ["O", 0.8391, 0.8125, 0.7982], ["O", 0.4741, 0.7754, 0.9482], ["Ca", 0.6178, 0.5073, 0.7965], ["O", 0.17, 0.3719, 0.7699], ["O", 0.6252, 0.2193, 0.6753], ["Ca", 0.8076, 0.3086, 0.6783], ["Ca", 0.804, 0.5558, 0.6154], ["O", 0.6969, 0.9952, 0.6554], ["O", 0.261, 0.7629, 0.5569], ["O", 0.7493, 0.8702, 0.9219], ["O", 0.9514, 0.3964, 0.7235], ["Si", 0.2454, 0.7749, 0.6062], ["O", 0.1419, 0.8153, 0.776], ["O", 0.7125, 0.502, 0.6795], ["O", 0.7692, 0.2277, 0.4655], ["O", 0.353, 0.4288, 0.8234], ["O", 0.1044, 0.8303, 0.6135], ["Si", 0.5183, 0.4156, 0.5917], ["O", 0.5766, 0.7024, 0.5283], ["O", 0.4607, 0.2196, 0.9548], ["O", 0.2481, 0.4462, 0.9525], ["O", 0.8608, 0.1052, 0.7034], ["O", 0.1829, 0.2838, 0.8972], ["O", 0.2992, 0.1626, 0.5764], ["O", 0.9844, 0.9584, 0.9147], ["O", 0.1208, 0.8273, 0.6927], ["Si", 0.1259, 0.6711, 0.7842], ["Ca", 0.3739, 0.8279, 0.8892], ["O", 0.2439, 0.7092, 0.4638], ["Si", 0.5436, 0.8309, 0.8161], ["O", 0.3824, 0.1524, 0.8831], ["Ca", 0.329, 0.325, 0.5113], ["Si", 0.765, 0.9101, 0.7723], ["Ca", 0.538, 0.8244, 0.5973], ["O", 0.9826, 0.2119, 0.7707], ["Si", 0.1664, 0.4213, 0.9127], ["Si", 0.9328, 0.0914, 0.7474], ["Si", 0.5792, 0.084, 0.6674], ["Ca", 0.3849, 0.6377, 0.5221], ["O", 0.1936, 0.5191, 0.8766], ["O", 0.3515, 0.8625, 0.6228], ["O", 0.1055, 0.1386, 0.9858], ["O", 0.8914, 0.3389, 0.6199], ["O", 0.4802, 0.0378, 0.548], ["O", 0.7155, 0.305, 0.8212], ["Ca", 0.1084, 0.8829, 0.5262], ["O", 0.2465, 0.6307, 0.8088], ["Si", 0.2949, 0.3232, 0.7932]]}, "definitions": "The barrier for holes is the channel's valence edge less the insulator's, and that for electrons is the insulator's conduction edge less the channel's. By our own rule, the glass's valence edge passes over one filled level for every 20 anions, which in oxides usually puts it 0.2 to 0.7 eV under the highest, and with nitrogen can put it further. Its conduction edge passes over up to as many empty levels that are spread over fewer than ten atoms.", "run_times": ["r²SCAN and HSE06 on the channel's crystal in our DFT code (8 atoms): 120 s on 16 vCPUs (Intel Xeon).", "melt, quench and vibrations of the glass with PET-MAD, 6 runs (117 atoms): 1,856 to 2,880 s each on 4 vCPUs (AMD EPYC).", "r²SCAN relaxation of the glass in our DFT code, 6 runs (117 atoms): 149 to 402 s each on 16 vCPUs (AMD EPYC).", "levels of the glass in our DFT code, once with HSE06 and twice with dielectric-dependent PBE0, 6 runs (117 atoms): 276 to 575 s each on 16 vCPUs (AMD EPYC).", "melt and quench of the insulator on the channel with PET-MAD, 10 runs (234 atoms): 1,043 to 1,129 s each on 16 vCPUs (AMD EPYC).", "r²SCAN relaxation of the stack in our DFT code, 10 runs (234 atoms): 159 to 394 s each on 16 vCPUs (AMD EPYC, Intel Xeon)."]}